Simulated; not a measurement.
{"formula": "Pd5AuAs2", "space_group": "Immm", "property": "Mössbauer parameters", "of": {"nucleus": "197Au"}, "method": {"name": "r²SCAN", "program": "dft", "known_error": "Those of linear gold(I) were 11 to 38% too small, and those of square-planar gold(III) up to 1.9 mm/s off, most of all where the measured one is near zero."}, "notes": ["Spin–orbit coupling is left out, which can move the gradients at and beside Au. In our tests it moved some heavy elements' by next to nothing, and Bi's in Bi₂Se₃ by over half."], "caution": "The crystal's structure or ground state is in some doubt; see the notes after the results.", "structure": {"cell": {"a": 3.668, "b": 5.991, "c": 12.011}, "sites": [["Pd", "2a", 0, 0, 0], ["Pd", "8l", 0, 0.2495, 0.368], ["Au", "2d", 0.5, 0, 0.5], ["As", "4i", 0, 0, 0.205]], "relaxed_in": "r²SCAN", "starting_structure": "a calculated one from the Alexandria database"}, "values": {"sites": {"Au": {"isomer_shift_mm_per_s": null, "quadrupole_splitting_mm_per_s": 1.11, "Vzz_1e21_V_per_m2": 9.85, "asymmetry": 0.63, "Vzz_axis": "along c"}}}, "ground_state": {"method": "r²SCAN", "program": "dft", "energy_above_hull_meV_per_atom": 42, "magnetic_order": "none"}, "notes_on_the_results": {"notes": ["The parameters are for atoms at rest. Velocities are for the γ ray of 77.3 keV. The splitting has the sign of eQVzz, for the ground level's tabulated quadrupole moment Q of +547 mb (Stone, IAEA, INDC(NDS)-0833, 2021).", "At Au the isomer shift comes out as +1.38 mm/s.", "By Löwdin's projections in the DFT code, Au's d orbitals hold 9.76 electrons, and dxy + dx²−y² − (dxz + dyz)/2 − dz² is 0.00, with z along the axis of Vzz. These counts move charge from anions to cations, so they compare only between sites with like neighbours, and to about 0.03 electron. A positive imbalance makes Vzz more positive, but uneven p orbitals, which aren't counted, often outweigh it.", "The isomer shift is against a source in Pt, from the density at the nucleus by a straight line that is fitted to the measured shifts of 12 sites. It misses those by nearly a fifth of their range, so the shift isn't given as a value.", "The remaining notes are on the crystal's structure and ground state.", "The crystal's relaxation moved far from the starting structure."]}, "run_times": {"this_property": ["r²SCAN single point with electric field gradients (8 atoms, 3,000 k-points): 98 s on 4 vCPUs (Intel Xeon).", "r²SCAN single point with electric field gradients on a coarser k-mesh as a check (8 atoms, 1,536 k-points): 3.2 min on 4 vCPUs (Intel Xeon).", "r²SCAN single point (8 atoms, 648 k-points): 34 s on 4 vCPUs (AMD EPYC).", "Together these used 22 vCPU-minutes."]}}